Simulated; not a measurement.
{"formula": "Cu5IrCl12", "space_group": "C2/m", "property": "orbital make-up of the electronic states", "method": {"name": "r²SCAN+U+rVV10 (U = 3 eV on Cu), with Löwdin's projections of the states", "program": "our DFT code", "known_error": "In our tests on eleven compounds of Cr to Ni, VASP's U, which acts on other orbitals than our DFT code's, gave the d states 1 to 9 points more of the valence edge, in one made the lowest empty state another band's, and moved the d states' centre up by up to 0.4 eV and the anion's p down by up to 0.6 in the five where those were compared, while another choice of orbitals often changes a share by 10 to 60% of itself."}, "notes": ["Our DFT code projects the states on free atoms' orbitals, made orthogonal by Löwdin's method, and our own script averages over energy, so counts and shares are approximate.", "A shell's centre is the mean energy of the middle 80% of its filled states, over all its element's atoms, and its marks are the means around their 10% and 90% points. Its count includes its share of the bonds, so a formally empty shell has one too.", "Energies are from the Fermi level, and states are counted down to −12 eV, or −17 for Cl 3p. A shell may have gaps between its marks, so its centre is a mean and needn't be a level. Weight in a distant band can pull a mark far out, and the centre too.", "The U lowers the filled states of the shell that it acts on and raises the empty ones, so these figures depend on its size.", "Densities of states are of both spins, and are converged to about 5%, except beside narrow peaks and in dips. Those at the Fermi level are averaged over about 0.1 eV, so beside a steep edge they take in its tail.", "The rest of the states lies in shells that aren't named, such as most elements' outer s, or in no orbital, as between the atoms. Most metals' empty p shells aren't projected on, so their neighbours' counts and shares take in part of that weight.", "These states are calculated without spin–orbit coupling, which would split Ir 5d.", "The remaining notes are on the crystal's structure and ground state.", "r²SCAN+U+rVV10 can choose the wrong magnetic order, or give one to a crystal that really has none."], "caution": "The crystal's structure or ground state is in some doubt; see the notes after the results.", "values": {"filled_shells": {"Cu 3d": {"electrons_per_atom": 9.5, "centre_eV": -3.85, "lower_mark_eV": -5.8, "upper_mark_eV": -1.9}, "Ir 5d": {"electrons_per_atom": 7.4, "centre_eV": -2.91, "lower_mark_eV": -6.0, "upper_mark_eV": -0.7}, "Cl 3p": {"electrons_per_atom": 5.4, "centre_eV": -3.73, "lower_mark_eV": -6.0, "upper_mark_eV": -1.6}}, "states_at_the_fermi_level_per_eV_per_atom": 0.27, "mean_states_per_eV_per_atom_in_ranges_from_the_fermi_level": {"−1.5 to 0 eV": 0.41, "−0.3 to 0 eV": 0.18, "0 to 0.3 eV": 0.43, "0 to 1.5 eV": 0.15}, "shares_at_the_fermi_level_percent": {"Cu 3d": 57, "Cl 3p": 36, "Ir 5d": 5, "the rest": 2}, "states_at_the_fermi_level_per_eV_per_atom_of_its_element": {"Cu 3d": 0.57, "Ir 5d": 0.23, "Cl 3p": 0.15}}, "structure": {"cell": {"a": 6.468, "b": 10.115, "c": 11.681, "beta": 102.97}, "sites": [["Cu", "2a", 0, 0, 0], ["Cu", "4g", 0, 0.3332, 0], ["Cu", "4h", 0, 0.1671, 0.5], ["Ir", "2d", 0, 0.5, 0.5], ["Cl", "4i", 0.1455, 0, 0.3954], ["Cl", "4i", 0.3296, 0, 0.8807], ["Cl", "8j", 0.0885, 0.335, 0.3787], ["Cl", "8j", 0.1686, 0.1667, 0.1197]], "relaxed_in": "r²SCAN+U+rVV10 (U = 3 eV on Cu)", "starting_structure": "a calculated one from the Alexandria database"}, "ground_state": {"method": "r²SCAN+U+rVV10", "program": "our DFT code", "energy_above_hull_meV_per_atom": 10, "magnetic_order": "ferromagnetic", "kind_of_order_is_decided_in_this_method": false}, "notes_on_the_results": {"notes": ["Within 1.5 eV of the Fermi level the density of states, per eV and atom and averaged over about 0.1 eV, is highest (1.21) at the lower end of that range. Within 1.5 eV of the Fermi level it is lowest (0.000) at +1.30 eV.", "The remaining notes are on the crystal's structure and ground state.", "The magnetic order is undecided, since the lowest states are too close to rank with confidence.", "The electrons with a U may settle in several states, and this is the lowest that a search found in this cell.", "The crystal comes out as a metal with its U, which suits insulators: a U favours moments, and an order of charges or orbitals that would open a gap can be missed."]}, "run_times": {"this_property": ["Our DFT code, r²SCAN+U+rVV10 single point with density of states (18 atoms, 147 k-points, 864-point k-mesh for the density of states, spin-polarised): 3.6 min on 16 vCPUs (Intel Xeon)."]}}